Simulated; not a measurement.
{"formula": "Ru3P2", "space_group": "P-3m1", "property": "relaxed structure and formation energy", "method": {"name": "r²SCAN", "program": "dft", "known_error": "On compounds other than oxides and halides in our tests, it missed measured formation enthalpies by 0.06 eV per atom and volumes by 1.6% on average. Its competing phases and elements may have used one too. Put on one zero, their energies agreed within 0.13 meV per atom in nine of ten, but about one magnetic run in fifty ended in another state."}, "notes": ["A learned potential took the relaxation's first steps, and DFT finished it. No distortion of lower symmetry was looked for, except any that an order of spins or orbitals brings, so the crystal may be unstable against one.", "The hull is built from a list of measured and predicted phases of these elements, in the same method. Most of those were relaxed by a learned potential and then loosely by DFT, which in a few left the potential's cell as it was.", "In our tests the cohesive energies of 22 transition metals missed by 0.4 eV per atom on average, and a compound carries its elements' errors in proportion.", "The states at the Fermi level are averaged over about 0.1 eV.", "A label such as Ru1 counts that element's sites, in the structure's order.", "The formation energy is relative to hcp Ru and black P (measured enthalpies usually start from red P or else from white P, which lies higher).", "Our list of phases has no other structure of this formula, so none was compared."], "values": {"formation_energy_eV_per_atom": -0.557, "energy_above_hull_meV_per_atom": 0, "cohesive_energy_eV_per_atom": 5.69, "band_gap_eV": 0.0, "states_at_fermi_level_per_eV_per_atom": 0.44, "unenhanced_sommerfeld_coefficient_mJ_per_K2_per_mol_of_atoms": 1.04, "density_g_per_cm3": 8.81, "volume_Å3_per_atom": 13.76, "magnetic_order": "none", "dimensions_of_bonding": 3, "is_polar": false, "nearest_neighbours_Å": {"Ru–P": 2.26}, "neighbours": {"Ru1": "6 P at 2.54 Å and 6 Ru at 2.88 Å [RuP₆ octahedron, angles 83 to 97°]", "Ru2": "4 P (3 at 2.26 and 1 at 2.38 Å) and 6 Ru (3 at 2.83 and 3 at 2.88 Å) [RuP₄ tetrahedron, angles 105 to 114°; 1 more P at 3.15 Å]", "P": "7 Ru (3 at 2.26, 1 at 2.38 and 3 at 2.54 Å)"}, "lowest_mixture_of_other_formulas": [{"formula": "Ru2P", "space_group": "Pnma", "share_of_atoms": 0.6, "formation_energy_eV_per_atom": -0.443, "structure_is_from": "the Materials Project"}, {"formula": "RuP", "space_group": "Pnma", "share_of_atoms": 0.4, "formation_energy_eV_per_atom": -0.631, "structure_is_from": "the Materials Project"}], "energy_above_that_mixture_meV_per_atom": -38}, "structure": {"cell": {"a": 3.791, "c": 5.528}, "sites": [["Ru", "1a", 0, 0, 0], ["Ru", "2d", "1/3", "2/3", 0.3375], ["P", "2d", "1/3", "2/3", 0.7674]], "relaxed_in": "r²SCAN", "before_relaxation": {"source": "a calculated one from the Alexandria database", "space_group": "P-3m1", "cell": {"a": 3.827, "c": 5.529}, "sites": [["Ru", "1a", 0, 0, 0], ["Ru", "2d", "1/3", "2/3", 0.3361], ["P", "2d", "1/3", "2/3", 0.7691]]}}, "notes_on_the_results": {"notes": ["Through its 6 P, Ru1 shares edges with 12 Ru, and corners with 12 Ru (Ru–P–Ru 120 to 164°). Through its 4 P, Ru2 shares edges with 6 Ru, and corners with 12 Ru (Ru–P–Ru 114 to 164°).", "The relaxed crystal is itself among the listed phases, one from Alexandria.", "No lower state came from starting with parallel spins."]}, "run_times": {"relaxation_and_ground_state": ["The learned potential PET-MAD, first guess at the structure, which DFT may not use (5 atoms): 13 s on 4 vCPUs (Intel Xeon).", "r²SCAN single point, 5 runs (5 atoms): from 5 s (486 k-points, light settings) to 8 s (1,521 k-points) on 4 vCPUs (AMD EPYC), summing to 35 s.", "r²SCAN relaxation (5 atoms, 700 k-points, 5 steps): 11 s on 4 vCPUs (AMD EPYC).", "r²SCAN single point with band energies (5 atoms, 756 k-points, bands at 377 k-points): 14 s on 4 vCPUs (AMD EPYC).", "Together these used 4.9 vCPU-minutes."]}}